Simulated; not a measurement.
{"formula": "CsLiSO4", "space_group": "Pnma", "property": "relaxed structure and ground state", "method": {"name": "AM05", "program": "VASP 6.6.1", "in_general": "The crystal is relaxed with density functional theory in VASP, a plane-wave PAW code, using AM05, a GGA functional, with spin. DFT starts from a learned potential's guess (PET-MAD or PET-OMat) where that lies near the starting structure, and from the starting structure too where the guess goes far. A few collinear magnetic orders are tried wherever a moment survives, and the relaxation keeps the starting symmetry unless such an order lowers it. All this is at 0 K, for perfectly ordered crystals, without zero-point energy, spin–orbit coupling, a Hubbard U or long-range dispersion forces. VASP gives the energies, forces and stresses, and our own optimiser moves the atoms and the cell, with the stress corrected for the finite cutoff."}, "structure": {"cell": {"a": 8.891, "b": 5.493, "c": 9.65}, "sites": [["Cs", "4c", 0.0098, 0.25, 0.2075], ["Li", "4c", 0.3299, 0.25, 0.9112], ["S", "4c", 0.2121, 0.25, 0.5766], ["O", "4c", 0.0466, 0.25, 0.5912], ["O", "4c", 0.2842, 0.25, 0.7153], ["O", "8d", 0.2377, 0.5297, -0.001]], "relaxed_in": "AM05", "starting_structure": "a measured one from the Crystallography Open Database", "before_relaxation": {"space_group": "Pnma", "cell": {"a": 8.82, "b": 5.456, "c": 9.456}, "sites": [["Cs", "4c", 0.0015, 0.25, 0.2157], ["Li", "4c", 0.331, 0.25, 0.916], ["S", "4c", 0.204, 0.25, 0.5831], ["O", "4c", 0.0412, 0.25, 0.594], ["O", "4c", 0.2632, 0.25, 0.726], ["O", "8d", 0.2391, 0.5325, 0.0101]]}}, "values": {"volume_Å3_per_atom": 16.83, "density_g_per_cm3": 3.32, "band_gap_eV": 5.31, "least_direct_gap_eV": 5.31, "magnetic_order": "none"}, "measured": ["Measured at an unlisted temperature: a = 8.820 Å, b = 5.456 Å and c = 9.456 Å (Doklady Akademii Nauk SSSR 247, 1384, 1979; COD 1530212). The relaxed volume is 3.6% larger. In the measured cell, the relaxed fractional coordinates put every atom within 0.22 Å of its measured place."], "notes_on_the_results": {"notes": ["Relaxed CsLiSO₄: space group Pnma, 28 atoms in the primitive cell, 16.83 Å³ per atom, 3.32 g/cm³", "Neighbours: Cs has 13 O at 3.21 to 3.86 Å and 2 Li at 3.67 Å [2 more O at 4.03 Å]. Li has 4 O (2 at 1.93 and 2 at 1.94 Å) [LiO₄ tetrahedron, angles 101 to 115°]. S has 4 O (2 at 1.48 and 2 at 1.49 Å). O1 has 1 S at 1.48 Å, 1 Li at 1.93 Å and 3 Cs (2 at 3.40 and 1 at 3.72 Å). O2 has 1 S at 1.48 Å, 1 Li at 1.93 Å and 2 Cs at 3.30 Å. O3 has 1 S at 1.49 Å, 1 Li at 1.94 Å and 2 Cs at 3.21 and 3.24 Å. The shortest Cs–S distance is 3.81 Å.", "DFT ends in this structure both from the starting structure and from a learned potential's guess.", "Elemental S couldn't be calculated in AM05, so there is no formation energy.", "Elemental O couldn't be calculated in AM05, so there is no formation energy.", "Magnetism: no moments survive from a start with parallel spins.", "Band gap (AM05): 5.31 eV, direct, at Γ."]}, "run_times": {"this_calculation": ["The learned potential PET-MAD, first guess at the structure, which DFT may not use (28 atoms): 19 s on 4 vCPUs (Intel Xeon).", "VASP, AM05 single point, 3 runs (28 atoms): from 78 s (12 k-points, spin-polarised, light settings) to 1.9 min (54 k-points) on 32 vCPUs, summing to 4.6 min.", "The learned potential PET-OMat, finite-difference Hessian to precondition DFT's relaxation, 3 runs (28 atoms): 11 to 15 s each on 4 vCPUs (AMD EPYC), summing to 38 s.", "VASP, AM05 relaxation, 3 runs (28 atoms, 12 k-points): from 7.7 min (3 steps) to 25 min (10 steps) on 32 vCPUs, summing to 45 min.", "VASP, AM05 single point with band energies (28 atoms, 24 k-points, bands at 39 k-points): 3.2 min on 32 vCPUs (AMD EPYC).", "Together these used 28 vCPU-hours."]}}